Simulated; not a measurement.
{"formula": "AgAl3As2Te2", "space_group": "P-4m2", "property": "refractive index and optical absorption", "method": {"name": "r²SCAN+rVV10 by independent particles, moved to HSE06's gap, without excitons, local fields, phonons or spin–orbit coupling", "program": "dft", "known_error": "In our tests on 54 crystals with direct gaps over 1.2 eV, it missed the refractive index measured below the gap by 3% on average, while Abbe numbers were about a quarter too high, and absorption near the edge was often only half the measured."}, "notes": ["If p, d or f levels of Te form a band edge, spin–orbit coupling mixes them, which can brighten a weak or forbidden transition, though not one that parity forbids, and can shrink the spread between polarisations.", "The onsets share the error of HSE06's gap. In our tests on 80 compounds of Cu or Ag, HSE06 missed the measured gap by 0.35 eV on average, and was usually too narrow.", "The remaining notes are on the crystal's structure and ground state.", "r²SCAN+rVV10 puts Cu's and Ag's filled d levels too high, so such a compound's gap is typically 0.6 to 1.1 eV too narrow, and can close."], "caution": "Some of these results are doubtful; see the notes after them.", "structure": {"cell": {"a": 4.123, "c": 12.369}, "sites": [["Ag", "1a", 0, 0, 0], ["Al", "1d", 0, 0, 0.5], ["Al", "2f", 0.5, 0.5, 0.2775], ["As", "2g", 0, 0.5, 0.3886], ["Te", "2g", 0, 0.5, 0.8522]], "relaxed_in": "r²SCAN+rVV10", "starting_structure": "a calculated one, made by putting other elements into a structure from the Materials Project or the Crystallography Open Database and relaxing it with the learned potential PET-OMat"}, "values": {"refractive_index_at_long_wavelengths": 2.79, "electronic_permittivity": 7.8, "refractive_index_at_589_nm": 3.12, "refractive_index_at_589_nm_by_polarisation": {"across c": 3.1, "along c": 3.15}, "birefringence_at_long_wavelengths": 0.075, "birefringence_at_589_nm": 0.055, "abbe_number": null, "onset_of_direct_absorption_at_1_per_μm_eV": 2.03, "onset_above_band_gap_eV": 0.49, "onset_of_direct_absorption_at_10_per_μm_eV": 3.37, "direct_absorption_at_589_nm_per_μm": 1.3, "efficiency_of_an_ideal_solar_cell_0.5_μm_thick_by_direct_absorption_percent": 17.4}, "ground_state": {"method": "r²SCAN+rVV10", "program": "dft", "energy_above_hull_meV_per_atom": 32, "magnetic_order": "none"}, "notes_on_the_results": {"notes": ["Every transition is moved up by 0.39 eV, which makes the least direct gap 1.64 eV, as in HSE06. The band gap in HSE06 is 1.53 eV, and without phonons nothing is absorbed between the two.", "The transition across r²SCAN+rVV10's least direct gap, at Γ, is weak: its Kane energy 2|p|²/m is 0.02 eV, as a mean over polarisations (0.03 across c and 0.00 along c). That is summed over the 2 transitions within about 0.03 eV of the lowest. The first transition at that point whose mean Kane energy is 1 eV or more lies 0.19 eV higher.", "Direct absorption that is under 1 per μm, but can still matter in a thick piece, begins at the least direct gap of 1.64 eV.", "Some polarisation reaches 1 per μm at 1.90 eV, and at 2.44 eV all of them do, a spread of 0.54 eV. By axis, it is first reached at 1.90 eV across c and 2.44 eV along c.", "Up to 9 eV, the mean ε₂, smoothed, has a peak of 18 at 4.9 eV.", "Light of 589 nm lies above the direct gap, so the index there is the real part of a complex one, which we haven't tested and which can change fast with the wavelength. The mean index rises by 0.2083 from 656 to 486 nm, for an Abbe number of 10.2, which doesn't count, since the crystal absorbs at or near those wavelengths.", "Sunlight (AM1.5G) offers 27.9 mA/cm² above the band gap of 1.53 eV, of which a film 500 nm thick on a mirror, with no reflection at its front, absorbs 15.5 by direct transitions. With only the radiative loss of a perfect absorber with that gap, a film's efficiency would be 17.4%.", "Spin–orbit coupling, which is left out, narrows the least direct gap by 0.15 eV, and may move the onsets by as much."]}, "run_times": {"this_property": ["HSE06 single point with band energies (8 atoms, 147 k-points, bands at 4 k-points): 24 s on 16 vCPUs (AMD EPYC).", "r²SCAN+rVV10 single point with independent-particle optics, 2 runs (8 atoms, 100 k-points): 16 s (1 k-point for the optics, 13 empty bands) and 1.8 min (39 empty bands) on 4 vCPUs (AMD EPYC).", "Together these used 15 vCPU-minutes."]}}